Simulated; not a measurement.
{"formula": "NaInO2", "space_group": "R-3m", "property": "an insulator's quasiparticle gap, with spin–orbit coupling", "method": {"name": "G₀W₀ with spin–orbit coupling, starting from the crystal as relaxed in r²SCAN", "program": "dft", "run_in": "G₀W₀ with spin–orbit coupling", "as_run": ["G₀W₀ from r²SCAN, by the DFT code, on the structure that r²SCAN relaxed in the DFT code, with the screening's full dependence on frequency and without phonons. Each band edge is then moved as spin–orbit coupling moves it in r²SCAN."], "by_quantity": ["band gap, least direct gap: G₀W₀ from r²SCAN, plus r²SCAN's shift by spin–orbit coupling"], "in_general": "One step of many-body perturbation theory corrects the band edges, usually r²SCAN's. With elements beyond Ni, each then moves as spin–orbit coupling moves it in r²SCAN. Excitons and phonons are left out. On 23 heavy-atom crystals it missed measured gaps by 0.2 eV on average and 0.9 at worst, mostly too wide. Beyond those, CsF's was 0.8 too narrow. Copper's filled d levels make gaps about 1 eV too narrow, probably partly because our basis is incomplete. The DFT code calculates the quasiparticle levels, and r²SCAN's with and without the coupling. Our own scripts extrapolate the first in plane waves and k-points, interpolate them onto the crystal's denser bands, and add the coupling's effect.", "caveats": ["No parameter was fitted to measurement, but r²SCAN is G₀W₀'s usual start here because it came nearest to measured gaps in tests, which may have included this crystal."]}, "notes": ["G₀W₀ from r²SCAN, by the DFT code, on the structure that r²SCAN relaxed in the DFT code, with the screening's full dependence on frequency and without phonons. Each band edge is then moved as spin–orbit coupling moves it in r²SCAN."], "structure": {"cell": {"a": 3.241, "c": 16.317}, "sites": [["Na", "3a", 0, 0, 0], ["In", "3b", 0, 0, 0.5], ["O", "6c", 0, 0, 0.2381]], "relaxed_in": "r²SCAN", "starting_structure": "a calculated one from the Materials Project"}, "values": {"band_gap_by_G₀W₀_plus_r²SCAN's_shift_by_spin–orbit_coupling_in_eV": 4.23, "least_direct_gap_by_G₀W₀_plus_r²SCAN's_shift_by_spin–orbit_coupling_in_eV": 4.31, "excess_of_the_least_direct_gap_over_the_band_gap_by_G₀W₀_plus_r²SCAN's_shift_by_spin–orbit_coupling_in_eV": 0.08}, "notes_on_the_results": {"notes": ["Band gap in G₀W₀, with spin–orbit coupling: 4.23 eV, indirect, from the zone-boundary point k = (0, 0, 1.5) to Γ. The least direct gap is 4.31 eV, at Γ. Here k is in the reciprocal axes of the conventional cell. Without the coupling the band gap is 4.23 eV. The steps and the error that follow are of that gap.", "In r²SCAN, G₀W₀'s two edge states lie 2.69 eV apart. With bare exact exchange in place of r²SCAN's exchange and correlation they would lie 11.1 eV apart, so screening takes back 6.9 eV. The quasiparticles' weights Z are 0.76 at the top and 0.84 at the bottom.", "Convergence: 108 k-points, with the screening and the empty bands cut off at 100 eV, give an unconverged 3.78 eV. Extrapolating the mesh, from 50 and 108 points, changes that by 0.00 eV. Extrapolating the basis, by runs with harder PAW files and cutoffs of up to 400 eV on a coarser mesh, and by a remainder that is fitted to higher cutoffs in small cells, changes it by +0.45 eV. The numerical error is about ±0.07 eV, mostly from the basis."], "on_the_method": {"caveats": ["The numerical error is about ±0.07 eV, mostly from the basis."], "uncertainty_of_the_calculation": {"band gap": "0.07 eV"}}}, "run_times": {"this_calculation": ["G₀W₀@r²SCAN quasiparticle energies with their ground state, 6 runs (4 atoms): from 4 s (16 k-points, 129 bands, 100 eV screening cutoff) to 15 s (16 k-points, 920 bands, 400 eV screening cutoff) on 4 vCPUs (AMD EPYC), summing to 43 s.", "r²SCAN single point with band energies (4 atoms, 196 k-points, bands at 24 k-points): 3 s on 4 vCPUs (AMD EPYC).", "r²SCAN+SOC single point with band energies (4 atoms, 196 k-points, with a search for the band edges over many further k-points): 7 s on 4 vCPUs (AMD EPYC).", "Together these used 3.5 vCPU-minutes."]}}